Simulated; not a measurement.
{"formula": "Ag2BeSnS4", "space_group": "I-4", "property": "surface energy and band edges", "of": {"face": "(1 0 3)", "terminations": ["S, with Sn at 0.60 Å beneath it as cut", "Ag, with S at 0.20 Å beneath it as cut"]}, "method": {"name": "r²SCAN on a slab, with HSE06 for the band edges that are marked so", "program": "dft", "known_error": "We haven't tested such a face's values against measurement."}, "notes": ["The cut breaks 5.2 Ag–S (2.55 to 2.57 Å), 3.5 Be–S (2.12 Å) and 1.7 Sn–S (2.42 Å) bonds per nm², for the two new faces together.", "The slab's two sides differ, so its energy and stress are their means, and any pair of numbers is in the order of the terminations.", "The slab is bare and stoichiometric. A learned potential (PET-OMat) chose its cut and starting positions, from which r²SCAN relaxed it, with its middle held. A reconstruction may have been missed.", "The values leave out spin–orbit coupling.", "The remaining notes are on the crystal's structure and ground state.", "r²SCAN puts Cu's and Ag's filled d levels too high, so such a compound's gap is typically 0.6 to 1.1 eV too narrow, and can close."], "caution": "Some of these results are doubtful; see the notes after them.", "structure": {"cell": {"a": 5.734, "c": 10.32}, "sites": [["Ag", "2a", 0, 0, 0], ["Ag", "2c", 0, 0.5, 0.25], ["Be", "2b", 0, 0, 0.5], ["Sn", "2d", 0, 0.5, 0.75], ["S", "8g", 0.2079, 0.2273, 0.6133]], "relaxed_in": "r²SCAN", "starting_structure": "a calculated one from the Alexandria database", "slab": {"atoms": 48, "thickness_A": 17.7, "surface_cell": {"a": 5.73, "b": 10.43, "gamma": 106.0}}}, "values": {"mean_surface_energy_J_per_m2": 0.56, "ionisation_energy_eV": null, "electron_affinity_eV": null, "mean_tensile_surface_stress_averaged_over_directions_N_per_m": 0.4, "outer_atoms_move_out_from_slab_middle_A": [{"S": 0.27}, {"Ag": -0.69}]}, "ground_state": {"method": "r²SCAN", "program": "dft", "energy_above_hull_meV_per_atom": 2, "magnetic_order": "none"}, "notes_on_the_results": {"notes": ["Once relaxed, the slab seems to have an electric field inside, which tilts its levels from one face to the other. So its levels are unreliable, and aren't given as values.", "The slab has a gap of at most 0.4 eV, because its faces have states of their own or charge passes between them. Moments or a larger reconstruction could widen the gap and lower the energy.", "Another cut of this face gives 0.57 J/m², as the mean of its two sides."]}, "run_times": {"this_property": ["The learned potential PET-OMat, first guess at the structure, which DFT may not use (8 atoms): 12 s on 4 vCPUs (AMD EPYC).", "The learned potential PET-OMat, screening and relaxations of candidate slabs, 6 runs (at most 128 atoms): from 66 s (1 face) to 9.2 min (14 faces) on 16 vCPUs, summing to 17 min.", "r²SCAN single point, 35 runs: from 15 s (32 atoms, 6 k-points, cell with vacuum) to 16 min (96 atoms, 35 k-points, cell with vacuum) on 16 vCPUs, summing to 80 min.", "r²SCAN single point, 12 runs: from 11 s (8 atoms, 96 k-points) to 52 s (32 atoms, 8 k-points, cell with vacuum) on 4 vCPUs (Intel Xeon), summing to 5.1 min.", "r²SCAN relaxation in a fixed cell, 6 runs (cell with vacuum): from 22 s (48 atoms, 6 k-points, 6 steps) to 75 s (48 atoms, 12 k-points, 7 steps) on 16 vCPUs, summing to 4.6 min.", "r²SCAN single point with band energies, 3 runs (48 atoms, cell with vacuum): from 89 s to 2.1 min (both of those: 15 k-points, bands at 22 k-points) on 16 vCPUs (Intel Xeon), summing to 5.2 min.", "r²SCAN single point with band energies, 2 runs (8 atoms, bands at 1 k-point): 9 s (5×5×5 k-mesh) and 10 s (4×4×4 k-mesh) on 4 vCPUs (Intel Xeon).", "HSE06 single point with band energies (8 atoms, 5×5×5 k-mesh, bands at 3 k-points): 51 s on 16 vCPUs (Intel Xeon).", "HSE06 single point, 3 runs (32 atoms, 6 k-points, cell with vacuum): 2.5 to 3.1 min each on 16 vCPUs (Intel Xeon), summing to 8.2 min.", "Together these used 31 vCPU-hours.", "These runs were for 11 cuts of its faces together."]}}